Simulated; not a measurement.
{"material": "Pnma GeSe(100) on R-3m CuInO₂(11-20)", "family": "junctions of semiconductors and insulators", "design": {"substrate": "CuInO2", "film": "GeSe", "fit": 1}, "method": "One abrupt interface between two stoichiometric slabs in vacuum, at 0 K, with the film strained to the substrate. Indices are on the axes of each space group's standard setting. Each crystal was relaxed beforehand in r²SCAN+rVV10 in VASP. The learned potential PET-MAD ranked its faces and endings, and with D3 chose the arrangement, and but for magnetic metals and some other magnets set the film's thinning and inner displacements and each slab's far face, which DFT holds as they are. r²SCAN+rVV10 in our DFT code (PAW, 480 eV, dipole correction) relaxed up to 6 Å on each side of the interface, and the same atoms of each slab alone, for up to three pairs of endings. The values are those of the pair with the highest work of separation less the cost of its two cuts, which is the potential's less what the bare slabs gain in DFT. Band edges are those of the unstrained bulk crystals in HSE06, plus any spin–orbit shift from r²SCAN in VASP, lined up by the atoms' potentials in each slab's middle, and followed to the interface along any field there.", "check_against_measurements": {"summary": "The valence offsets were compared with published measurements on 103 pairs, whatever face was measured, and the conduction offsets on 40, many of them derived from measured gaps. They were 0.91 and 0.93 eV off (root mean square). Half of the valence offsets were within 0.38 eV, but 19 missed by over 1 eV, and the worst by 3.9 eV. Sorted afterwards, those with a face that is said to be made neutral by a partly filled plane, or with a warning of a field, did no better than predicting no change, and those with a gap of over 6 eV were about 1.2 eV off. The work and the dipole are unchecked. About a fifth of the library was added after this comparison: most of its magnets, ordered alloys and semimetals, every crystal of over 24 atoms, and those with Pr, Nd or a noble gas.", "properties": {"valence offset": {"bar": "missed, with a mean error in a change of 0.92 eV, against a bar of 0.35 and 1.76 for predicting no change", "least_change_taken_as_resolved": "0.95 eV"}, "conduction offset": {"bar": "missed, with a mean error in a change of 0.70 eV, against a bar of 0.35 and 1.42 for predicting no change", "least_change_taken_as_resolved": "0.95 eV"}}}, "known_limit": "Our DFT code often warns that a k-mesh, which is shifted off Γ, lacks the crystal's symmetry. For 107 bulk crystals with that warning, the HSE06 gaps were within 0.1 eV of VASP's. Its effect on the slabs is untested.", "warnings": ["Nothing tests how far the two crystals would react in time, or whether this interface could be grown. Other faces, endings or oxygen contents can give very different values."], "caution": "Some of these results are doubtful; see the notes after them.", "substrate": {"formula": "CuInO2", "space_group": "R-3m", "lattice_lengths_A": [3.299, 3.299, 17.358], "face": "(11-20)", "cells_in_the_ending": 1, "outer_planes_before_relaxing": "CuInO₂, CuInO₂ at 1.6 Å", "on_the_relaxed_bare_face": "each element's outermost atom lies at a depth of 0.0 Å for O, 0.1 Å for In and 0.1 Å for Cu", "hse06_gap_eV": 1.69, "r2scan_rvv10_gap_without_spin_orbit_coupling_eV": 0.66, "spin_orbit_coupling_included": true, "bare_ionisation_energy_eV": 5.28, "bare_electron_affinity_eV": 3.59}, "film": {"formula": "GeSe", "space_group": "Pnma", "lattice_lengths_A": [10.904, 3.785, 4.571], "face": "(100)", "cells_in_the_ending": 1, "outer_planes_before_relaxing": "GeSe, GeSe at 2.6 Å", "on_the_relaxed_bare_face": "each element's outermost atom lies at a depth of 0.0 Å for Ge and 0.2 Å for Se", "note": "The lattice lengths are the unstrained crystal's, and the bare levels the strained film's.", "hse06_gap_eV": 1.33, "r2scan_rvv10_gap_without_spin_orbit_coupling_eV": 1.04, "spin_orbit_coupling_included": true, "bare_ionisation_energy_eV": 4.88, "bare_electron_affinity_eV": 3.54}, "fit": "4 cells of GeSe(100) on 2 of CuInO₂(11-20), with [011] along [1-100], in 66.1 Å² and 192 atoms; the film is strained by −0.5% and −4.0% in the plane and +1.1% along its normal", "values": {"valence_offset_eV": 0.63, "conduction_offset_eV": 0.28, "work_of_separation_J_per_m2": 0.83, "shortest_distance_across_A": 1.96, "interface_dipole_eV": 0.23, "alignment": "staggered (type II), with the lower conduction edge in CuInO₂ and the higher valence edge in GeSe"}, "standard_errors": {}, "definitions": {"valence_offset_eV": "The film's valence edge less the substrate's.", "conduction_offset_eV": "The film's conduction edge less the substrate's.", "work_of_separation_J_per_m2": "The energy to part the interface into two relaxed slabs, with the film still strained.", "shortest_distance_across_A": "The shortest distance between an atom of the substrate and one of the film.", "interface_dipole_eV": "How far joining raises the film's levels against the substrate's, from where a common vacuum level puts them."}, "search": ["the learned potential PET-MAD, with D3's dispersion, relaxed 32 placings, and has a work of separation of 0.78 J/m² for this one", "CuInO₂ ends, before relaxing and in one cell of its face, in CuInO₂, CuInO₂ at 1.6 Å", "GeSe ends, before relaxing and in one cell of its face, in GeSe, GeSe at 2.6 Å"], "other_endings": [], "bonding": "shortest distance across 1.96 Å (Ge–O, the film's atom first); contacts within 1.17 times their covalent radii and 0.7 Å of both atoms' shortest: Ge–O 1.5 per nm² at 1.96 Å, Ge–Cu 3.0 per nm² at 2.51–2.80 Å, Se–In 1.5 per nm² at 2.64 Å, Ge–In 1.5 per nm² at 2.67 Å", "structure": {"cell_A": [[5.715, 0.0, 0.0], [-1.905, 11.572, 0.0], [0.0, 0.0, 64.0]], "symbols": "Cu In O O Cu In O O Cu In O O Cu In O O Cu In O O Cu In O O Cu In O O Cu In O O Cu In O O Cu In O O Cu In O O Cu In O O Cu In O O Cu In O O Cu In O O Cu In O O Cu In O O Cu In O O Cu In O O Cu In O O Cu In O O Cu In O O Cu In O O Cu In O O Cu In O O Cu In O O Cu In O O Cu In O O Ge Se Se Ge Ge Se Se Ge Ge Se Se Ge Ge Se Se Ge Ge Se Se Ge Ge Se Se Ge Ge Se Se Ge Ge Se Se Ge Ge Se Se Ge Ge Se Se Ge Ge Se Se Ge Ge Se Se Ge Ge Se Se Ge Ge Se Se Ge Ge Se Se Ge Ge Se Se Ge Ge Se Se Ge Ge Se Se Ge Ge Se Se Ge Ge Se Se Ge", "substrate_atoms": 112, "positions_from_the_learned_potential_A": [[0.95, 11.56, 7.8], [0.95, 2.88, 7.76], [4.94, 3.95, 7.67], [2.68, 1.81, 7.68], [3.81, 11.57, 9.41], [3.81, 2.89, 9.19], [1.94, 3.97, 9.33], [-0.04, 1.8, 9.34], [0.96, 11.57, 10.91], [0.95, 2.89, 10.94], [4.76, 3.95, 10.91], [2.86, 1.83, 10.92], [5.71, 0.0, 12.56], [3.81, 2.89, 12.56], [1.9, 3.95, 12.56], [-0.0, 1.83, 12.56], [2.86, 0.0, 14.21], [0.95, 2.89, 14.21], [4.76, 3.95, 14.21], [2.86, 1.83, 14.21], [5.71, 0.0, 15.86], [3.81, 2.89, 15.86], [1.9, 3.95, 15.86], [-0.0, 1.83, 15.86], [2.86, 0.0, 17.51], [0.95, 2.89, 17.51], [4.76, 3.95, 17.51], [2.86, 1.83, 17.51], [5.71, 0.0, 19.16], [3.81, 2.89, 19.16], [1.9, 3.95, 19.16], [-0.0, 1.83, 19.16], [2.86, 0.0, 20.81], [0.95, 2.89, 20.81], [4.76, 3.95, 20.81], [2.86, 1.83, 20.81], [5.71, 0.0, 22.46], [3.81, 2.89, 22.46], [1.9, 3.95, 22.46], [-0.0, 1.83, 22.46], [2.86, 0.0, 24.11], [0.95, 2.89, 24.11], [4.76, 3.95, 24.11], [2.86, 1.83, 24.11], [-1.87, 11.56, 25.8], [3.83, 2.88, 25.74], [1.93, 3.96, 25.72], [0.02, 1.82, 25.73], [0.87, 11.52, 27.32], [1.0, 2.95, 27.41], [4.78, 3.95, 27.37], [2.87, 1.76, 27.32], [-1.76, 11.57, 28.44], [3.86, 2.76, 28.96], [2.1, 3.88, 28.94], [-0.01, 1.77, 28.85], [4.76, 5.77, 7.8], [2.86, 8.67, 7.76], [1.13, 9.74, 7.67], [-1.13, 7.6, 7.68], [1.9, 5.78, 9.41], [0.0, 8.67, 9.19], [3.85, 9.76, 9.33], [1.87, 7.59, 9.34], [-0.95, 5.78, 10.91], [2.86, 8.68, 10.94], [0.95, 9.74, 10.91], [-0.95, 7.61, 10.92], [1.9, 5.79, 12.56], [-0.0, 8.68, 12.56], [3.81, 9.74, 12.56], [1.9, 7.62, 12.56], [4.76, 5.79, 14.21], [2.86, 8.68, 14.21], [0.95, 9.74, 14.21], [-0.95, 7.62, 14.21], [1.9, 5.79, 15.86], [-0.0, 8.68, 15.86], [3.81, 9.74, 15.86], [1.9, 7.62, 15.86], [4.76, 5.79, 17.51], [2.86, 8.68, 17.51], [0.95, 9.74, 17.51], [-0.95, 7.62, 17.51], [1.9, 5.79, 19.16], [-0.0, 8.68, 19.16], [3.81, 9.74, 19.16], [1.9, 7.62, 19.16], [4.76, 5.79, 20.81], [2.86, 8.68, 20.81], [0.95, 9.74, 20.81], [-0.95, 7.62, 20.81], [1.9, 5.79, 22.46], [-0.0, 8.68, 22.46], [3.81, 9.74, 22.46], [1.9, 7.62, 22.46], [4.76, 5.79, 24.11], [2.86, 8.68, 24.11], [0.95, 9.74, 24.11], [-0.95, 7.62, 24.11], [1.93, 5.78, 25.72], [-0.02, 8.67, 25.76], [3.79, 9.73, 25.79], [1.88, 7.61, 25.71], [4.68, 5.77, 27.35], [2.81, 8.61, 27.43], [0.9, 9.71, 27.45], [-0.99, 7.59, 27.4], [2.07, 5.7, 28.91], [-0.01, 8.55, 29.06], [3.88, 9.75, 28.99], [1.8, 7.5, 28.86], [3.04, 8.1, 56.33], [3.17, 5.55, 56.15], [2.7, 8.44, 53.84], [0.19, 8.1, 53.65], [3.96, 7.3, 50.78], [1.47, 6.95, 50.52], [1.0, 9.84, 48.25], [1.11, 7.31, 47.99], [3.03, 8.09, 45.27], [3.14, 5.55, 45.0], [2.66, 8.44, 42.75], [0.17, 8.08, 42.48], [3.96, 7.3, 39.76], [1.47, 6.95, 39.5], [1.0, 9.84, 37.23], [1.11, 7.31, 36.97], [3.11, 8.04, 34.25], [3.17, 5.47, 33.94], [2.86, 8.23, 31.72], [0.46, 7.86, 31.6], [3.99, 2.32, 56.33], [2.22, 11.34, 56.15], [3.65, 2.65, 53.84], [1.14, 2.31, 53.65], [4.92, 1.52, 50.78], [2.43, 1.16, 50.52], [1.95, 4.05, 48.25], [2.06, 1.52, 47.99], [3.98, 2.3, 45.27], [2.19, 11.34, 45.0], [3.61, 2.66, 42.75], [1.12, 2.29, 42.48], [4.92, 1.52, 39.76], [2.43, 1.16, 39.5], [1.95, 4.05, 37.23], [2.06, 1.52, 36.97], [4.13, 2.06, 34.42], [2.25, 11.27, 33.83], [3.57, 2.69, 31.6], [1.0, 2.25, 31.3], [-0.29, 11.0, 56.33], [-0.16, 8.45, 56.15], [-0.63, 11.33, 53.84], [2.57, 10.99, 53.65], [0.63, 10.2, 50.78], [3.85, 9.84, 50.52], [5.28, 1.16, 48.25], [3.49, 10.2, 47.99], [-0.3, 10.98, 45.27], [-0.19, 8.45, 45.0], [-0.67, 11.33, 42.75], [2.55, 10.97, 42.48], [0.63, 10.2, 39.76], [3.85, 9.84, 39.5], [5.28, 1.16, 37.23], [3.49, 10.2, 36.97], [-0.22, 11.02, 33.96], [-0.08, 8.39, 33.91], [-0.48, 11.26, 31.4], [2.96, 10.57, 30.58], [0.66, 5.21, 56.33], [0.79, 2.66, 56.15], [0.32, 5.54, 53.84], [3.52, 5.2, 53.65], [1.58, 4.41, 50.78], [4.81, 4.05, 50.52], [4.33, 6.95, 48.25], [4.44, 4.41, 47.99], [0.65, 5.19, 45.27], [0.76, 2.66, 45.0], [0.28, 5.55, 42.75], [3.5, 5.19, 42.48], [1.58, 4.41, 39.76], [4.81, 4.05, 39.5], [4.33, 6.95, 37.23], [4.44, 4.41, 36.97], [0.67, 5.04, 34.17], [0.86, 2.52, 33.96], [0.3, 5.43, 31.58], [3.39, 5.26, 31.39]], "relaxed_positions_A": [[0.95, 11.56, 7.8], [0.95, 2.88, 7.76], [4.94, 3.95, 7.67], [2.68, 1.81, 7.68], [3.81, 11.57, 9.41], [3.81, 2.89, 9.19], [1.94, 3.97, 9.33], [-0.04, 1.8, 9.34], [0.96, 11.57, 10.91], [0.95, 2.89, 10.94], [4.76, 3.95, 10.91], [2.86, 1.83, 10.92], [5.71, 0.0, 12.56], [3.81, 2.89, 12.56], [1.9, 3.95, 12.56], [0.0, 1.83, 12.56], [2.86, 0.0, 14.21], [0.95, 2.89, 14.21], [4.76, 3.95, 14.21], [2.86, 1.83, 14.21], [5.71, 0.0, 15.86], [3.81, 2.89, 15.86], [1.9, 3.95, 15.86], [0.0, 1.83, 15.86], [2.86, 0.0, 17.51], [0.95, 2.89, 17.51], [4.76, 3.95, 17.51], [2.86, 1.83, 17.51], [5.71, 0.0, 19.16], [3.81, 2.89, 19.16], [1.9, 3.95, 19.16], [0.0, 1.83, 19.16], [2.86, 0.0, 20.81], [0.95, 2.89, 20.81], [4.76, 3.95, 20.81], [2.86, 1.83, 20.81], [5.71, 0.0, 22.46], [3.81, 2.89, 22.46], [1.9, 3.95, 22.46], [0.0, 1.83, 22.46], [2.86, 0.0, 24.11], [0.95, 2.89, 24.11], [4.76, 3.95, 24.11], [2.86, 1.83, 24.11], [-1.88, 11.56, 25.79], [3.83, 2.88, 25.74], [1.93, 3.96, 25.72], [0.02, 1.82, 25.74], [0.9, 11.52, 27.34], [1.0, 2.96, 27.41], [4.78, 3.95, 27.38], [2.86, 1.76, 27.34], [-1.72, 11.6, 28.46], [3.86, 2.77, 28.97], [2.1, 3.93, 28.91], [-0.0, 1.79, 28.87], [4.76, 5.77, 7.8], [2.86, 8.67, 7.76], [1.13, 9.74, 7.67], [-1.13, 7.6, 7.68], [1.9, 5.78, 9.41], [0.0, 8.67, 9.19], [3.85, 9.76, 9.33], [1.87, 7.59, 9.34], [-0.95, 5.78, 10.91], [2.86, 8.68, 10.94], [0.95, 9.74, 10.91], [-0.95, 7.61, 10.92], [1.9, 5.79, 12.56], [0.0, 8.68, 12.56], [3.81, 9.74, 12.56], [1.9, 7.62, 12.56], [4.76, 5.79, 14.21], [2.86, 8.68, 14.21], [0.95, 9.74, 14.21], [-0.95, 7.62, 14.21], [1.9, 5.79, 15.86], [0.0, 8.68, 15.86], [3.81, 9.74, 15.86], [1.9, 7.62, 15.86], [4.76, 5.79, 17.51], [2.86, 8.68, 17.51], [0.95, 9.74, 17.51], [-0.95, 7.62, 17.51], [1.9, 5.79, 19.16], [0.0, 8.68, 19.16], [3.81, 9.74, 19.16], [1.9, 7.62, 19.16], [4.76, 5.79, 20.81], [2.86, 8.68, 20.81], [0.95, 9.74, 20.81], [-0.95, 7.62, 20.81], [1.9, 5.79, 22.46], [0.0, 8.68, 22.46], [3.81, 9.74, 22.46], [1.9, 7.62, 22.46], [4.76, 5.79, 24.11], [2.86, 8.68, 24.11], [0.95, 9.74, 24.11], [-0.95, 7.62, 24.11], [1.92, 5.78, 25.71], [-0.01, 8.67, 25.76], [3.8, 9.73, 25.79], [1.89, 7.61, 25.72], [4.71, 5.77, 27.35], [2.83, 8.6, 27.42], [0.92, 9.71, 27.45], [-0.97, 7.59, 27.4], [2.07, 5.73, 28.92], [0.01, 8.56, 29.05], [3.9, 9.77, 28.97], [1.85, 7.52, 28.89], [3.01, 8.07, 56.28], [3.14, 5.52, 56.09], [2.67, 8.4, 53.78], [0.16, 8.06, 53.6], [3.93, 7.27, 50.72], [1.44, 6.91, 50.46], [0.96, 9.81, 48.19], [1.08, 7.27, 47.94], [3.0, 8.05, 45.21], [3.11, 5.52, 44.95], [2.63, 8.41, 42.69], [0.13, 8.05, 42.43], [3.93, 7.27, 39.7], [1.44, 6.91, 39.44], [0.96, 9.81, 37.17], [1.08, 7.27, 36.92], [3.1, 7.99, 34.29], [3.12, 5.45, 33.98], [2.84, 8.24, 31.78], [0.46, 7.85, 31.58], [3.96, 2.28, 56.28], [2.18, 11.31, 56.09], [3.62, 2.62, 53.78], [1.11, 2.28, 53.6], [4.88, 1.49, 50.72], [2.39, 1.13, 50.46], [1.92, 4.02, 48.19], [2.03, 1.49, 47.94], [3.95, 2.27, 45.21], [2.16, 11.31, 44.95], [3.58, 2.62, 42.69], [1.09, 2.26, 42.43], [4.88, 1.49, 39.7], [2.39, 1.13, 39.44], [1.92, 4.02, 37.17], [2.03, 1.49, 36.92], [4.14, 2.01, 34.55], [2.21, 11.26, 33.86], [3.51, 2.68, 31.58], [0.95, 2.25, 31.34], [-0.33, 10.96, 56.28], [-0.2, 8.41, 56.09], [-0.67, 11.3, 53.78], [2.54, 10.96, 53.6], [0.6, 10.16, 50.72], [3.82, 9.81, 50.46], [5.25, 1.13, 48.19], [3.46, 10.17, 47.94], [-0.34, 10.95, 45.21], [-0.22, 8.41, 44.95], [-0.71, 11.3, 42.69], [2.51, 10.94, 42.43], [0.6, 10.16, 39.7], [3.82, 9.81, 39.44], [5.25, 1.13, 37.17], [3.46, 10.17, 36.92], [-0.26, 11.02, 33.97], [-0.1, 8.39, 33.9], [-0.54, 11.28, 31.43], [2.94, 10.55, 30.49], [0.63, 5.18, 56.28], [0.76, 2.63, 56.09], [0.29, 5.51, 53.78], [3.49, 5.17, 53.6], [1.55, 4.38, 50.72], [4.77, 4.02, 50.46], [4.3, 6.92, 48.19], [4.41, 4.38, 47.94], [0.62, 5.16, 45.21], [0.73, 2.63, 44.95], [0.25, 5.52, 42.69], [3.47, 5.15, 42.43], [1.55, 4.38, 39.7], [4.77, 4.02, 39.44], [4.3, 6.92, 37.17], [4.41, 4.38, 36.92], [0.63, 5.04, 34.18], [0.84, 2.52, 33.98], [0.28, 5.42, 31.58], [3.31, 5.26, 31.39]], "largest_force_eV_per_A": 0.048}, "notes_on_the_results": {"warnings": ["The calculated cell of GeSe differs in shape from its measured one by over 5%, so the fit and the strains may not be the real crystal's."]}, "run_times": ["structure search with the learned potential PET-MAD and D3 (192 atoms): 242 s on 16 vCPUs (Intel Xeon).", "r²SCAN+rVV10 potentials and edges of a bulk crystal in our DFT code, 2 runs (4 to 8 atoms): 5 to 7 s each on 16 vCPUs (AMD EPYC).", "HSE06 band edges of a bulk crystal in our DFT code, 2 runs (4 to 8 atoms): 9 to 10 s each on 16 vCPUs (AMD EPYC).", "r²SCAN+rVV10 relaxation of a slab in our DFT code, 3 runs (80 to 192 atoms): 126 to 1,163 s each on 16 vCPUs (AMD EPYC).", "r²SCAN+rVV10 single point of a slab in our DFT code, 3 runs (80 to 192 atoms): 59 to 433 s each on 16 vCPUs (AMD EPYC, Intel Xeon)."]}